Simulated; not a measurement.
{"formula": "YbPO4", "space_group": "I4_1/amd", "property": "a calculation that gave no result", "of": {"calculation": "harmonic phonons", "settings": {"functional": "r2SCAN", "listed": true}}, "method": {"name": "harmonic phonons, for the crystal as relaxed in r²SCAN", "program": "dft"}, "notes": ["The remaining notes are on the crystal's structure and ground state.", "r²SCAN binds trivalent Yb too weakly, by about 0.6 eV for each Yb atom beyond its usual error, and divalent YbCl₂ by 0.4, in our tests against measurement. It also puts Yb's filled 4f levels too high, which narrows the gap of a compound of divalent Yb or closes it.", "Beside the open 4f shell of trivalent Ce, Eu or Yb, the gap in r²SCAN usually opens at the 4f levels, and was 4 to 8 times too narrow in our tests on five oxides.", "r²SCAN can choose the wrong magnetic order, or give one to a crystal that really has none."], "caution": "Some of these results are doubtful; see the notes after them.", "structure": {"origin_choice": 2, "cell": {"a": 6.826, "c": 5.966}, "sites": [["Yb", "4a", 0, 0.75, 0.125], ["P", "4b", 0, 0.25, 0.375], ["O", "16h", 0, 0.0741, 0.2134]], "relaxed_in": "r²SCAN", "starting_structure": "a measured one from the Crystallography Open Database"}, "ground_state": {"method": "r²SCAN", "program": "dft", "energy_above_hull_meV_per_atom": 0, "magnetic_order": "ferromagnetic", "kind_of_order_is_decided_in_this_method": false}, "notes_on_the_results": {"notes": ["The spectrum isn't settled, since in the runs for the forces the crystal didn't keep the energy or the gap with which it relaxed.", "The remaining notes are on the crystal's structure and ground state.", "The magnetic order is undecided, since the lowest states are too close to rank with confidence.", "The gap depends on the order: in r²SCAN and on the same k-points, another state, with opposed spins and no net moment, has a gap that is 0.07 eV wider.", "The bands are those of the cell of 48 atoms that gives the energy. It is made of copies or near copies of a smaller one, of 12 atoms, but a fresh run in that ended 3.5 meV per atom higher, with a gap of 0.78 eV on its own k-mesh. Such a difference can come from another state of the electrons, from a slight distortion that is lost, or from the k-mesh.", "A further start on the same structure and k-points, with the DFT code's light search for a lower state, ended at the same energy. That search tries few states, and is no full test of this one's stability, so there may be a lower one, with other bands.", "No gap with spin–orbit coupling is given, since the r²SCAN runs with it weren't set up from these bands."]}, "run_times": {"this_calculation": ["r²SCAN single point (12 atoms, 360 k-points, spin-polarised): 52 s on 4 vCPUs (AMD EPYC)."]}}